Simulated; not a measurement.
{"formula": "Ni2MnTe3", "space_group": "P2_1/m", "property": "plasma frequency and Fermi velocity", "method": {"name": "r²SCAN+rVV10", "program": "The DFT code and BoltzTraP2 26.3.1", "known_error": "In our tests on 28 metals, its plasma frequencies missed the measured ones by 13% in the median and were mostly too high, most of all in the magnets Fe and FeSn, at 1.7 and 2.6 times the measured."}, "notes": ["BoltzTraP2 interpolated the bands from 4446 irreducible k-points. The sums over the Fermi surface are at 300 K, without spin–orbit coupling. The plasma frequency is Drude's, unscreened. All electrons are taken to have one mean free path λ, which isn't calculated. Correlations that make electrons heavier are left out.", "These are the figures of the magnetic order that is given, and can change much with that order.", "The remaining notes are on the crystal's structure and ground state.", "r²SCAN+rVV10 can give a metal moments that are too large, or that the real one lacks, and can choose the wrong order."], "caution": "The crystal's structure or ground state is in some doubt; see the notes after the results.", "values": {"plasma_frequency_eV": 2.73, "rms_fermi_velocity_1e5_m_per_s": 3.18, "resistivity_times_mean_free_path_1e-16_ohm_m2": 22.5, "lowest_plasma_frequency_eV": 1.72, "highest_plasma_frequency_eV": 3.69, "resistivity_times_mean_free_path_along_best_axis_1e-16_ohm_m2": 12.7, "resistivity_times_mean_free_path_along_worst_axis_1e-16_ohm_m2": 50.4, "spin_polarisation_of_current_percent": 16}, "structure": {"cell": {"a": 7.312, "b": 3.778, "c": 9.917, "beta": 105.44}, "sites": [["Ni", "2e", 0.0424, 0.25, 0.4264], ["Ni", "2e", 0.5994, 0.25, 0.0917], ["Mn", "2e", 0.203, 0.25, 0.7026], ["Te", "2e", 0.5765, 0.25, 0.8357], ["Te", "2e", 0.7296, 0.25, 0.5002], ["Te", "2e", 0.9558, 0.25, 0.1647]], "relaxed_in": "r²SCAN+rVV10", "starting_structure": "a calculated one from the Open Quantum Materials Database"}, "ground_state": {"method": "r²SCAN+rVV10", "program": "dft", "energy_above_hull_meV_per_atom": 49, "magnetic_order": "ferrimagnetic", "kind_of_order_is_decided_in_this_method": false}, "notes_on_the_results": {"notes": ["The plasma frequency is 3.69 eV along b, 2.39 at 5° from the normal to the bc plane and 1.72 at 5° from c, with a root mean square of 2.73.", "The resistivity times λ is 12.7 × 10⁻¹⁶ Ω m² along b, 29.0 at 3° from the normal to the bc plane and 50.4 at 3° from c, with a harmonic mean of 22.5.", "The mean plasma frequency is 2.08 eV for the majority spin and 1.76 eV for the minority spin, which add in squares. In these sums the two spins have 0.42 and 0.20 states per eV and atom, with root-mean-square velocities of 2.94 and 3.63 × 10⁵ m/s. With one relaxation time, the current's spin polarisation is 16%, in favour of the majority spin.", "The remaining notes are on the crystal's structure and ground state.", "The magnetic order is undecided, since the lowest states are too close to rank with confidence."]}, "run_times": {"this_property": ["r²SCAN+rVV10 single point with band energies, 22 runs (12 atoms, 336 k-points, spin-polarised): from 31 s (bands at 84 k-points) to 3.0 min (bands at 395 k-points) on 16 vCPUs, summing to 35 min.", "BoltzTraP2, band interpolation and Boltzmann transport, 4 runs (12 atoms, 17 bands): from 3 s (84 irreducible k-points) to 13 s (1,577 irreducible k-points) on 4 vCPUs (Intel Xeon), summing to 26 s.", "BoltzTraP2, band interpolation and Boltzmann transport (12 atoms, 17 bands, 4,446 irreducible k-points): 63 s on 32 vCPUs (AMD EPYC).", "Together these used 9.9 vCPU-hours."]}}